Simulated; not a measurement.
{"material": "TaN on O-terminated diamond(110)", "family": "contacts to diamond", "design": {"semiconductor": "diamond", "face": "(110)", "contact": "TaN", "termination": "O"}, "name": "TaN on O-terminated diamond(110)", "semiconductor": "diamond", "semiconductor_face": "(110)", "contact": "TaN", "contact_structure": "rock salt", "contact_space_group": "Fm-3m", "spin": "none, so any magnetic order is left out", "terminating_element": "O", "segregated_element": null, "method": "Periodic cells of alternating semiconductor and contact, each with two interfaces and its own orientation of the contact, which takes the strain. The learned potential PET-MAD chose each cell's endings and arrangement. Our DFT code then relaxed all but the semiconductor's middle in r²SCAN (PAW, 480 eV). A barrier joins r²SCAN's Fermi level to the bulk's HSE06 band edges through the electrostatic potential in that middle, with spin–orbit coupling in the valence edge. It and the interface energy are means of the cell's two interfaces. The interface energy is against the bulk semiconductor and a bulk supercell of the strained contact that is free to distort, at the chemical potentials given, which are in the middle of any range that is left free, and against the pure element for any added atoms. That supercell has the area in which the cell was searched, and is at least 8 Å thick. The interface energy with no reservoir has each cell at the potentials that favour it least, of those that the two crystals allow. A relaxation has settled once its forces are under 0.12 eV/Å and the next step promises under 0.03 eV, or once they are under 0.35 eV/Å and two steps have gained under 0.03 eV.", "check_against_measurements": {"summary": "This method failed its comparison with measurements on such contacts. Against published hole barriers of 38 contacts on bare or terminated diamond, it was 0.62 eV off (root mean square), and 0.31 eV too high on average. The difference between two contacts or terminations was 0.66 eV off, which ties with the 0.67 eV of predicting none. Compounds and interface energies are unchecked. That comparison came before terminated faces were made to keep their order, and a rerun of most of those cases was no better. The calculated gap is 5.30 eV, against a measured 5.47 (as quoted by Baumann and Nemanich, Journal of Applied Physics 83, 2072, 1998). So these values are this method's, and aren't known to be a real contact's.", "properties": {}}, "notes": ["with one cell, the barrier is that of the arrangement found, and another search could give a different one", "the interface energy includes the added atoms' binding, against their own gas or crystal, so it can be negative", "every interface is clean and at 0 K; the search lets the outer 3 to 4 Å of each crystal mix, which for a reactive metal can take up most or all of the contact, as that may be only 11 Å thick", "the search is short and can miss the lowest arrangement, and the barriers have no image lowering or band bending", "the k-mesh is shifted to leave out the zone's centre, so states at a band's very edge aren't sampled; a negative barrier means that the Fermi level lies in the band, and its size is rough", "VASP supplied the band edges' small steps from the k-mesh to the true extrema, and the spin–orbit shift", "each face has one terminating atom for each of its outer atoms, and the search favoured arrangements that keep that layer on it under the contact"], "caution": "Some of these results are doubtful; see the notes after them.", "electron_barrier_eV": 3.19, "hole_barrier_eV": 2.1, "hse06_band_gap_eV": 5.3, "interface_energy_J_per_m2": -3.77, "interface_energy_with_no_reservoir_J_per_m2": -3.77, "values_are": "means over the cells", "cells_without_a_result": 0, "barrier_standard_error_eV": 0.52, "barrier_standard_error_is": "from the 0.52 eV by which such a contact's cells usually scatter", "chemical_potentials_against_the_elements_eV": {"C": 0.0, "Ta": -0.96, "N": -0.96}, "cells": [{"contact_face": "(110)", "contact_strains_percent": [-0.8, -0.8], "area_angstrom2": 26.9, "formula": "C84N16O12Ta16", "electron_barrier_eV": 3.19, "hole_barrier_eV": 2.1, "interface_energy_J_per_m2": -3.77, "k_mesh": [6, 4, 1], "largest_force_eV_per_angstrom": 0.25, "relaxation_settled": true, "thickest_mixed_layer_angstrom": 0.0, "contact_atoms": 32, "contact_atoms_over_3.6_angstrom_from_the_semiconductors": 28, "structure_from_the_learned_potential": {"lattice_angstrom": [[2.518, 3.561, 0.0], [-5.035, 3.561, 0.0], [-1.36, 0.975, 34.842]], "species": ["Ta", "Ta", "N", "N", "N", "N", "Ta", "Ta", "N", "N", "Ta", "O", "Ta", "O", "O", "O", "O", "O", "C", "C", "C", "C", "C", "C", "C", "C", "C", "C", "C", "C", "C", "C", "C", "C", "C", "C", "C", "C", "C", "C", "C", "C", "C", "C", "C", "C", "C", "C", "C", "C", "C", "C", "C", "C", "C", "C", "C", "C", "C", "C", "C", "C", "C", "C", "C", "C", "C", "C", "C", "C", "C", "C", "C", "C", "C", "C", "C", "C", "C", "C", "C", "C", "C", "C", "C", "C", "C", "C", "C", "C", "C", "C", "C", "C", "C", "C", "C", "C", "C", "C", "C", "C", "O", "O", "O", "O", "O", "Ta", "O", "Ta", "N", "N", "Ta", "Ta", "N", "N", "N", "N", "Ta", "Ta", "Ta", "N", "Ta", "N", "Ta", "N", "Ta", "N"], "cartesian_positions_angstrom": [[-0.706, 3.827, -15.019], [2.051, 1.943, -15.029], [-1.797, 1.929, -15.127], [0.687, 0.253, -14.958], [0.665, 2.894, -13.737], [-1.846, 4.578, -13.268], [-0.677, 1.008, -13.507], [-3.139, 2.814, -13.379], [0.622, 0.227, -12.156], [-1.817, 2.014, -12.006], [-1.392, 4.024, -11.093], [0.265, 3.158, -10.968], [-0.216, 1.199, -10.627], [-2.572, 3.364, -9.729], [-1.035, 4.946, -9.486], [-2.467, 6.794, -9.504], [-1.348, 1.622, -9.174], [1.083, 1.725, -9.244], [-2.533, 3.656, -8.326], [-1.208, 4.379, -8.242], [0.003, 0.031, -8.166], [1.23, 4.397, -8.083], [-3.811, 4.504, -8.134], [0.009, 3.602, -7.957], [-2.521, 2.664, -7.004], [-1.247, 5.347, -6.971], [-2.509, 6.211, -6.955], [-0.004, 2.644, -6.888], [-1.271, 1.782, -6.874], [1.266, 1.785, -6.891], [-2.522, 3.568, -5.706], [-1.259, 4.449, -5.685], [-5.031, 3.561, -5.671], [-3.776, 4.451, -5.657], [-1.265, 0.891, -5.639], [-0.005, 3.559, -5.623], [-1.261, 5.342, -4.421], [-2.518, 2.67, -4.423], [-2.517, 6.228, -4.411], [-0.002, 2.668, -4.388], [1.259, 1.779, -4.399], [-1.259, 1.779, -4.394], [-2.518, 3.561, -3.147], [-1.259, 4.451, -3.147], [-2.518, 7.121, -3.147], [-3.777, 4.451, -3.147], [0.0, 3.561, -3.147], [-1.259, 0.89, -3.147], [-1.259, 5.341, -1.888], [-2.518, 2.67, -1.888], [-3.777, 5.341, -1.888], [-2.518, 6.231, -1.888], [-1.259, 1.78, -1.888], [0.0, 2.67, -1.888], [-2.518, 3.561, -0.629], [-1.259, 4.451, -0.629], [-2.518, 7.121, -0.629], [-3.777, 4.451, -0.629], [0.0, 3.561, -0.629], [1.259, 4.451, -0.629], [-1.259, 5.341, 0.629], [-2.518, 2.67, 0.629], [-3.777, 5.341, 0.629], [-2.518, 6.231, 0.629], [-1.259, 1.78, 0.629], [0.0, 2.67, 0.629], [-2.518, 3.561, 1.888], [-1.259, 4.451, 1.888], [-2.518, 7.121, 1.888], [-3.777, 4.451, 1.888], [0.0, 3.561, 1.888], [1.259, 4.451, 1.888], [-1.259, 5.341, 3.147], [-2.518, 2.67, 3.147], [-3.777, 5.341, 3.147], [-2.518, 6.231, 3.147], [-1.259, 1.78, 3.147], [0.0, 2.67, 3.147], [1.258, 4.451, 4.39], [0.002, 0.0, 4.4], [0.002, 3.561, 4.392], [-3.775, 4.449, 4.409], [-2.52, 3.561, 4.42], [-1.258, 4.447, 4.42], [-1.264, 1.78, 5.624], [-0.005, 2.669, 5.635], [-2.512, 6.23, 5.658], [1.264, 1.778, 5.672], [-2.515, 2.671, 5.687], [-1.258, 5.345, 5.701], [0.006, 0.005, 6.891], [-0.013, 3.564, 6.865], [1.255, 4.422, 6.88], [-3.767, 4.429, 6.957], [-2.509, 3.561, 6.979], [-1.264, 4.443, 7.002], [-1.25, 1.814, 7.952], [-0.034, 2.616, 8.071], [-2.554, 6.287, 8.139], [1.256, 1.813, 8.167], [-2.46, 2.595, 8.242], [-1.272, 5.438, 8.334], [2.319, 3.509, 9.245], [-0.104, 3.403, 9.16], [-3.75, 5.01, 9.505], [-2.296, 3.167, 9.486], [-1.317, 5.147, 9.74], [1.011, 2.98, 10.621], [-0.997, 1.359, 10.982], [-2.634, 2.247, 11.099], [-0.587, 3.783, 11.991], [1.855, 1.994, 12.146], [-1.918, 4.616, 13.324], [0.607, 2.817, 13.543], [-3.094, 2.785, 13.272], [-0.595, 1.061, 13.725], [1.876, 1.978, 15.097], [-0.661, 3.779, 14.94], [0.781, 0.084, 14.97], [-1.93, 2.002, 15.075], [-1.851, 4.601, 16.529], [-0.553, 1.004, 16.548], [0.471, 2.952, 16.598], [-3.206, 2.885, 16.821], [0.506, 0.253, 18.331], [-0.74, 3.795, 18.288], [-1.825, 1.89, 18.168], [1.827, 1.983, 18.01]]}, "structure_relaxed_in_r2scan": {"lattice_angstrom": [[2.518, 3.561, 0.0], [-5.035, 3.561, 0.0], [-1.492, 1.07, 34.797]], "species": ["Ta", "Ta", "N", "N", "N", "N", "Ta", "Ta", "N", "N", "Ta", "O", "Ta", "O", "O", "O", "O", "O", "C", "C", "C", "C", "C", "C", "C", "C", "C", "C", "C", "C", "C", "C", "C", "C", "C", "C", "C", "C", "C", "C", "C", "C", "C", "C", "C", "C", "C", "C", "C", "C", "C", "C", "C", "C", "C", "C", "C", "C", "C", "C", "C", "C", "C", "C", "C", "C", "C", "C", "C", "C", "C", "C", "C", "C", "C", "C", "C", "C", "C", "C", "C", "C", "C", "C", "C", "C", "C", "C", "C", "C", "C", "C", "C", "C", "C", "C", "C", "C", "C", "C", "C", "C", "O", "O", "O", "O", "O", "Ta", "O", "Ta", "N", "N", "Ta", "Ta", "N", "N", "N", "N", "Ta", "Ta", "Ta", "N", "Ta", "N", "Ta", "N", "Ta", "N"], "cartesian_positions_angstrom": [[-0.757, 3.8, -14.972], [2.017, 1.9, -15.089], [-1.811, 1.871, -15.122], [0.598, 0.238, -14.982], [0.658, 2.867, -13.756], [-1.841, 4.593, -13.264], [-0.713, 0.958, -13.512], [-3.153, 2.836, -13.406], [0.64, 0.248, -12.139], [-1.817, 2.035, -12.005], [-1.391, 4.05, -11.119], [0.258, 3.187, -10.972], [-0.216, 1.24, -10.652], [-2.585, 3.394, -9.755], [-1.055, 4.976, -9.491], [-2.466, 6.83, -9.519], [-1.351, 1.636, -9.16], [1.038, 1.794, -9.196], [-2.539, 3.667, -8.359], [-1.208, 4.4, -8.262], [0.009, 0.047, -8.18], [1.229, 4.406, -8.088], [-3.816, 4.524, -8.138], [0.005, 3.589, -7.967], [-2.522, 2.676, -7.014], [-1.245, 5.357, -6.976], [-2.509, 6.22, -6.964], [-0.006, 2.643, -6.883], [-1.279, 1.784, -6.88], [1.271, 1.793, -6.888], [-2.516, 3.577, -5.711], [-1.25, 4.458, -5.693], [-5.026, 3.565, -5.677], [-3.77, 4.457, -5.661], [-1.264, 0.893, -5.647], [-0.001, 3.562, -5.627], [-1.254, 5.344, -4.418], [-2.51, 2.675, -4.43], [-2.511, 6.233, -4.415], [0.0, 2.668, -4.391], [1.266, 1.779, -4.4], [-1.256, 1.776, -4.395], [-2.518, 3.561, -3.147], [-1.259, 4.451, -3.147], [-2.518, 7.121, -3.147], [-3.777, 4.451, -3.147], [0.0, 3.561, -3.147], [-1.259, 0.89, -3.147], [-1.259, 5.341, -1.888], [-2.518, 2.67, -1.888], [-3.777, 5.341, -1.888], [-2.518, 6.231, -1.888], [-1.259, 1.78, -1.888], [0.0, 2.67, -1.888], [-2.518, 3.561, -0.629], [-1.259, 4.451, -0.629], [-2.518, 7.121, -0.629], [-3.777, 4.451, -0.629], [0.0, 3.561, -0.629], [1.259, 4.451, -0.629], [-1.259, 5.341, 0.629], [-2.518, 2.67, 0.629], [-3.777, 5.341, 0.629], [-2.518, 6.231, 0.629], [-1.259, 1.78, 0.629], [0.0, 2.67, 0.629], [-2.518, 3.561, 1.888], [-1.259, 4.451, 1.888], [-2.518, 7.121, 1.888], [-3.777, 4.451, 1.888], [0.0, 3.561, 1.888], [1.259, 4.451, 1.888], [-1.259, 5.341, 3.147], [-2.518, 2.67, 3.147], [-3.777, 5.341, 3.147], [-2.518, 6.231, 3.147], [-1.259, 1.78, 3.147], [0.0, 2.67, 3.147], [1.26, 4.448, 4.39], [0.006, -0.003, 4.402], [0.004, 3.558, 4.393], [-3.774, 4.453, 4.415], [-2.519, 3.564, 4.417], [-1.254, 4.449, 4.425], [-1.262, 1.78, 5.627], [-0.005, 2.668, 5.639], [-2.507, 6.231, 5.66], [1.27, 1.782, 5.678], [-2.512, 2.672, 5.688], [-1.256, 5.347, 5.708], [0.012, 0.01, 6.884], [-0.02, 3.56, 6.871], [1.251, 4.42, 6.881], [-3.767, 4.434, 6.962], [-2.506, 3.569, 6.972], [-1.265, 4.448, 7.013], [-1.253, 1.806, 7.963], [-0.031, 2.624, 8.081], [-2.556, 6.3, 8.133], [1.267, 1.826, 8.173], [-2.463, 2.618, 8.264], [-1.276, 5.448, 8.356], [2.296, 3.577, 9.186], [-0.096, 3.414, 9.152], [-3.725, 5.047, 9.511], [-2.313, 3.192, 9.495], [-1.325, 5.172, 9.752], [1.04, 3.023, 10.64], [-0.994, 1.4, 10.959], [-2.646, 2.26, 11.123], [-0.563, 3.814, 11.99], [1.9, 2.033, 12.128], [-1.916, 4.64, 13.398], [0.532, 2.761, 13.502], [-3.104, 2.823, 13.278], [-0.627, 1.103, 13.738], [1.774, 2.011, 15.07], [-0.576, 3.734, 14.99], [0.746, 0.078, 14.917], [-1.96, 2.037, 15.125], [-1.927, 4.577, 16.409], [-0.624, 1.038, 16.547], [0.492, 2.925, 16.705], [-3.404, 2.933, 16.731], [0.33, 0.301, 18.362], [-0.871, 3.879, 18.225], [-2.01, 2.019, 18.072], [1.804, 1.916, 18.036]]}}], "notes_on_the_results": {"notes": ["in cell 1 some or most of the terminating atoms have left the carbon, so the face is no longer as it's named", "at this strain the contact's ideal crystal is unstable, and distorts in the cell as it does in the bulk; the interface energy is rough, since a thin film needn't distort just as that bulk does, and each 0.03 eV an atom between them is worth about 0.3 J/m², or 8% of the interface energy"]}, "run_times": ["structure search with the learned potential PET-MAD (128 atoms): 938 s on 16 vCPUs (AMD EPYC).", "r²SCAN relaxation in our DFT code (128 atoms): 222 s on 16 vCPUs (AMD EPYC).", "r²SCAN single point in our DFT code (128 atoms): 128 s on 16 vCPUs (AMD EPYC).", "relaxation of the strained bulk contact with the learned potential PET-MAD (2 atoms): 10 s on 4 vCPUs (AMD EPYC).", "relaxations of a shaken bulk supercell with the learned potential PET-MAD (24 atoms): 39 s on 16 vCPUs (AMD EPYC).", "r²SCAN relaxation of a bulk supercell of the contact in our DFT code (24 atoms): 54 s on 16 vCPUs (Intel Xeon).", "r²SCAN single point of a bulk supercell of the contact in our DFT code, 2 runs (24 atoms): 28 to 47 s each on 16 vCPUs (AMD EPYC).", "r²SCAN single points of the bulk references in our DFT code (2 atoms): 4 s on 16 vCPUs (AMD EPYC)."]}